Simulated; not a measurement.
{"formula": "BiHgF5", "space_group": "C2/c", "property": "Bader charges", "method": {"name": "r²SCAN, with Bader's analysis of the density", "program": "our DFT code", "known_error": "In our tests on over 100 crystals, our DFT code's and VASP's mean charges of an element differed by 0.01 e in the median, and by about 0.3 e at most, in perchlorates, where our DFT code's match a calculation with all the electrons."}, "notes": ["Sites are numbered by element in the order of the structure's list, and are given only where an element's atoms differ by 0.05 e or more.", "A Bader charge is not an oxidation state: in a salt it's usually smaller, and in an alloy it also counts how the atoms share the space.", "Our own script averages the atoms' charges, and gives any maximum of the density on a bond between two like atoms of a non-metal or metalloid to those atoms.", "The values leave out spin–orbit coupling.", "The remaining notes are on the crystal's structure and ground state.", "Without spin–orbit coupling, the gap in r²SCAN of a compound of Pb, Bi or Po can be far wider than the real one, as it is in PbTe and Bi₂Te₃.", "With spin–orbit coupling a gap in r²SCAN is usually too narrow, so it needn't be nearer the real one than the gap without."], "caution": "The crystal's structure or ground state is in some doubt; see the notes after the results.", "structure": {"cell": {"a": 7.303, "b": 6.898, "c": 8.235, "beta": 95.33}, "sites": [["Bi", "4e", 0, 0.4612, 0.25], ["Hg", "4a", 0, 0, 0], ["F", "4e", 0, 0.1416, 0.25], ["F", "8f", 0.091, 0.3435, 1.0109], ["F", "8f", 0.2161, 0.1489, 0.6648]], "relaxed_in": "r²SCAN", "starting_structure": "a calculated one from the Alexandria database"}, "values": {"mean_charges_e": {"Bi": 2.26, "Hg": 1.37, "F": -0.73}, "charges_of_unlike_sites_e": {"F1": -0.69, "F2": -0.75, "F3": -0.72}, "mean_basin_volumes_Å3": {"Bi": 17.8, "Hg": 18.5, "F": 13.4}}, "ground_state": {"method": "r²SCAN", "program": "our DFT code", "energy_above_hull_meV_per_atom": 75, "magnetic_order": "none"}, "notes_on_the_results": {"notes": ["The remaining notes are on the crystal's structure and ground state.", "The crystal's relaxation moved far from the starting structure."]}, "run_times": {"this_property": ["Our DFT code, r²SCAN single point with Bader charges (14 atoms, 192 k-points): 28 s on 4 vCPUs (Intel Xeon)."]}}